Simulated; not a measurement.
{"formula": "PbYCuSe2S", "space_group": "Cmcm", "property": "refractive index and optical absorption", "method": {"name": "r²SCAN by independent particles, moved to HSE06's gap, without excitons, local fields, phonons or spin–orbit coupling", "program": "dft", "known_error": "In our tests on 54 crystals with direct gaps over 1.2 eV, it missed the refractive index measured below the gap by 3% on average, while Abbe numbers were about a quarter too high, and absorption near the edge was often only half the measured."}, "notes": ["If p, d or f levels of Pb form a band edge, spin–orbit coupling mixes them, which can brighten a weak or forbidden transition, though not one that parity forbids, and can shrink the spread between polarisations.", "The onsets share the error of HSE06's gap. In our tests on 56 compounds of Tl, Pb or Bi, HSE06 without spin–orbit coupling missed the measured gap by 0.5 eV on average, and was usually too wide.", "Coordinates of k are in the reciprocal axes of the conventional cell.", "The remaining notes are on the crystal's structure and ground state.", "r²SCAN puts Cu's and Ag's filled d levels too high, so such a compound's gap is typically 0.6 to 1.1 eV too narrow, and can close.", "With spin–orbit coupling a gap in r²SCAN is usually too narrow, so it needn't be nearer the real one than the gap without."], "caution": "Some of these results are doubtful; see the notes after them.", "values": {"refractive_index_at_long_wavelengths": 2.99, "electronic_permittivity": 8.92, "refractive_index_at_589_nm": 3.35, "refractive_index_at_589_nm_by_polarisation": {"along a": 3.42, "along b": 3.3, "along c": 3.34}, "birefringence_at_long_wavelengths": 0.089, "birefringence_at_589_nm": 0.12, "abbe_number": null, "onset_of_direct_absorption_at_1_per_μm_eV": 2.53, "onset_above_band_gap_eV": 0.18, "onset_of_direct_absorption_at_10_per_μm_eV": 2.96, "direct_absorption_at_589_nm_per_μm": 0, "efficiency_of_an_ideal_solar_cell_0.5_μm_thick_by_direct_absorption_percent": 11.0}, "structure": {"cell": {"a": 4.019, "b": 13.428, "c": 10.286}, "sites": [["Pb", "4c", 0, 0.2564, 0.25], ["Y", "4a", 0, 0, 0], ["Cu", "4c", 0, 0.5255, 0.25], ["Se", "8f", 0, 0.3576, 0.5664], ["S", "4c", 0, 0.9294, 0.25]], "relaxed_in": "r²SCAN", "starting_structure": "a calculated one from the Open Quantum Materials Database"}, "ground_state": {"method": "r²SCAN", "program": "dft", "energy_above_hull_meV_per_atom": 12, "magnetic_order": "none"}, "notes_on_the_results": {"notes": ["Every transition is moved up by 0.65 eV, which makes the least direct gap 2.48 eV, as in HSE06. The band gap in HSE06 is 2.35 eV, and without phonons nothing is absorbed between the two.", "The transition across r²SCAN's least direct gap, at the zone-boundary point k = (0, 1, 0), is weak: its Kane energy 2|p|²/m is 0.54 eV, as a mean over polarisations (1.6 along a, 0.00 along b and 0.00 along c). The first transition at that point whose mean Kane energy is 1 eV or more lies 0.39 eV higher.", "Some polarisation reaches 1 per μm at 2.49 eV, and at 2.67 eV all of them do, a spread of 0.18 eV. By axis, it is first reached at 2.49 eV along a, 2.60 eV along b and 2.67 eV along c.", "Up to 9 eV, the mean ε₂, smoothed by 0.1 eV, has a peak of 18 at 3.8 eV.", "The mean index rises by 0.4580 from 656 to 486 nm, for an Abbe number of 5.1, which doesn't count, since the crystal absorbs at or near those wavelengths.", "Sunlight (AM1.5G) offers 8.2 mA/cm² above the band gap of 2.35 eV, of which a film 500 nm thick on a mirror, with no reflection at its front, absorbs 5.9 by direct transitions. With only the radiative loss of a perfect absorber with that gap, a film's efficiency would be 11.0%.", "Spin–orbit coupling, which is left out, narrows the least direct gap by 0.27 eV, and may move the onsets by as much. A solar cell's efficiency could be far from this one."]}, "run_times": {"this_property": ["HSE06 single point with band energies (12 atoms, 48 k-points, bands at 2 k-points): 35 s on 16 vCPUs (Intel Xeon).", "r²SCAN single point with independent-particle optics (12 atoms, 81 k-points, 144 bands, k·p interpolation between the k-points): 83 s on 4 vCPUs (Intel Xeon).", "r²SCAN single point with independent-particle optics (12 atoms, 81 k-points, 1 k-point for the optics, 31 empty bands): 34 s on 4 vCPUs (Intel Xeon).", "Together these used 17 vCPU-minutes."]}}